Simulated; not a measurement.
{"formula": "Nb3Br8", "space_group": "R-3m", "property": "relaxed structure and ground state", "method": {"name": "revPBE", "program": "dft", "in_general": "The crystal is relaxed with density functional theory in a plane-wave PAW code, using revPBE, a GGA functional, with spin. DFT starts from a learned potential's guess (PET-MAD or PET-OMat) where that lies near the starting structure, and from the starting structure too where the guess goes far. A few collinear magnetic orders are tried wherever a moment survives, and the relaxation keeps the starting symmetry unless such an order lowers it. All this is at 0 K, for perfectly ordered crystals, without zero-point energy, spin–orbit coupling, a Hubbard U or long-range dispersion forces."}, "caution": "Some of these results are doubtful; see the notes after them.", "values": {"volume_Å3_per_atom": 36.53, "density_g_per_cm3": 3.79, "formation_energy_eV_per_atom": -0.908, "band_gap_eV": 0.35, "least_direct_gap_eV": 0.45, "magnetic_order": "antiferromagnetic", "net_spin_moment_μB_per_formula_unit": 0.0, "largest_atomic_spin_moment_μB": 0.19}, "structure": {"cell": {"a": 7.239, "c": 53.132}, "sites": [["Nb", "18h", 0.1341, 0.8659, 0.4129], ["Br", "6c", 0, 0, 0.2271], ["Br", "6c", 0, 0, 0.3755], ["Br", "18h", 0.1658, 0.8342, 0.9474], ["Br", "18h", 0.1631, 0.8369, 0.5537]], "relaxed_in": "revPBE", "starting_structure": "a measured one from the Crystallography Open Database", "before_relaxation": {"space_group": "R-3m", "cell": {"a": 7.08, "c": 38.975}, "sites": [["Nb", "18h", 0.1357, 0.8643, 0.4159], ["Br", "6c", 0, 0, 0.2152], ["Br", "6c", 0, 0, 0.3648], ["Br", "18h", 0.163, 0.837, 0.9545], ["Br", "18h", 0.1663, 0.8337, 0.5398]]}}, "measured": ["Measured at an unlisted temperature: a = 7.080 Å and c = 38.975 Å (Journal of the Less-Common Metals 11, 31, 1966; COD 1539108). The relaxed volume is 42.5% larger. In the measured cell, the relaxed fractional coordinates put the farthest atom 0.54 Å from its measured place."], "notes_on_the_results": {"notes": ["Relaxed Nb₃Br₈: space group R-3m, 22 atoms in the primitive cell, 36.53 Å³ per atom, 3.79 g/cm³", "Neighbours: Nb has 6 Br at 2.59 to 2.87 Å and 2 Nb at 2.91 Å [NbBr₆ octahedron, uneven bonds, angles 78 to 111°]. Br1 has 3 Nb at 2.87 Å. Br2 has 3 Nb at 2.60 Å. Br3 has 2 Nb at 2.73 Å (105° apart). Br4 has 2 Nb at 2.59 Å (68° apart).", "The strongest bonds, judged by their lengths, form layers, and the shortest contact between those is Br–Br at 5.46 Å.", "DFT ends in this structure from a learned potential's guess, which lay near the starting structure.", "Formation energy: −0.908 eV per atom, from bcc Nb (space group Im-3m) and solid Br₂ (space group Cmce).", "Magnetism: undecided, since the lowest states are too close to rank with confidence. One has a net moment of 1.0 μB per formula unit, and the results here are for another, which is antiferromagnetic, with no net moment. Spins are parallel out to 7.24 Å, and opposed in all of the Nb–Nb pairs at 8.50 Å and in none at 9.05 Å. The spins form alternating (001) layers, 8.5 to 9.3 Å apart. The moments within atomic spheres, whose radii are about 0.4 of each atom's shortest bond and so grow with it, are Nb ±0.19 μB.", "This is the lowest state found from 19 collinear starts. On the structure relaxed from parallel spins, rougher runs with fewer k-points give the states these energies in meV per Nb, by the share of Nb–Nb pairs that are opposed: this order (none at 4.33 Å, all at 8.50 Å and all at 9.41 Å), −0.2; none at 4.33 Å, none at 8.50 Å and all at 9.41 Å, −0.1; none at 4.33 Å, all at 8.50 Å and none at 9.41 Å, 0.0; parallel, 0. With the full k-points, and relaxed only where that promised a gain, this state lies 0.2 meV per Nb below parallel spins. Relaxing this order promised next to no gain, so its structure is the one to which the parallel start relaxed. The list leaves out further states, from +0.6 up.", "Band gap (revPBE): 0.35 eV, indirect, from the zone-boundary point k = (0, 0, 1.5) to the zone-boundary point k = (0, 0.5, 1). The least direct gap is 0.45 eV, at a point near k = (0.33, 0.33, 0). Here k is in the reciprocal axes of the conventional cell."], "on_the_method": {"caveats": ["Its layers, chains or molecules are all but unbound in this functional, so its volume probably depends on where the relaxation stopped."]}}, "run_times": {"this_calculation": ["revPBE single point, 13 runs (22 atoms): from 6 s (16 k-points, light settings) to 20 s (32 k-points, spin-polarised, light settings) on 4 vCPUs (AMD EPYC), summing to 2.6 min.", "revPBE single point, 9 runs (spin-polarised): from 6 s to 34 s (both of those: 44 atoms, 16 k-points, light settings) on 16 vCPUs, summing to 1.9 min.", "revPBE relaxation, 4 runs (22 atoms, spin-polarised): from 10 s (32 k-points, 2 steps) to 42 s (32 k-points, 13 steps) on 16 vCPUs (AMD EPYC), summing to 90 s.", "revPBE single point with band energies, 2 runs (22 atoms, 50 k-points, spin-polarised): 32 s (bands at 40 k-points) and 52 s (bands at 42 k-points) on 16 vCPUs (AMD EPYC).", "Together these used 87 vCPU-minutes."]}}